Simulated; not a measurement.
{"formula": "BaAl(PO4)2", "space_group": "P-3m1", "property": "magnetic ground state among collinear orders", "method": {"name": "r²SCAN", "program": "dft", "known_error": "On oxides and halides that come out as metals without a U in our tests, it told rightly whether a magnet has a net moment or is an antiferromagnet in 25 of 44, and gave moments to 32 of 38 that have no magnetic order. Its competing phases and elements may have used any of our builds. Put on one zero, their energies agreed within 0.13 meV per atom in nine of ten, but about one magnetic run in fifty ended in another state."}, "notes": ["The moments are spins alone, and a site's is that within a sphere whose radius is about 0.4 of its atom's shortest bond.", "A label such as O1 counts that element's sites, in the structure's order.", "r²SCAN can give a metal moments that are too large, or that the real one lacks, and can choose the wrong order."], "caution": "Some of these results are doubtful; see the notes after them.", "structure": {"cell": {"a": 5.073, "c": 7.283}, "sites": [["Ba", "1a", 0, 0, 0], ["Al", "1b", 0, 0, 0.5], ["P", "2d", "1/3", "2/3", 0.2785], ["O", "2d", "1/3", "2/3", 0.0687], ["O", "6i", 0.1685, 0.8315, 0.3448]], "relaxed_in": "r²SCAN", "starting_structure": "a calculated one from the Alexandria database"}, "values": {"magnetic_order": "ferromagnetic", "kind_of_order_is_decided_in_this_method": false, "net_moment_μB_per_formula_unit": 1.0, "magnetisation_T": 0.072, "site_moments_μB": {"O1": 0.11, "O2": 0.1}, "spin_polarisation_at_fermi_level_percent": -92, "whole_band_gap_of_the_insulating_spin_eV": 6.61, "list_of_orders": [{"order": "parallel spins", "energy_meV_per_magnetic_atom": 0}, {"order": "no moments", "energy_meV_per_magnetic_atom": 4.6}]}, "ground_state": {"method": "r²SCAN", "program": "dft", "energy_above_hull_meV_per_atom": 71}, "notes_on_the_results": {"notes": ["By their coarse meshes of k-points, the list's energies can be several meV off.", "The polarisation is averaged over about 0.1 eV, and is negative since it favours the minority spin.", "The magnetic order is undecided, since the lowest states are too close to rank with confidence. One of them has no moments, and the values are for another.", "This is the lowest state found from eight collinear starts. The list's distances and energies, per O, are from rougher runs with fewer k-points, on the structure relaxed from parallel spins. With the two compared states relaxed and with the full k-points, the best other state lies 3.9 meV per O higher.", "The ground state's Fermi level lies about 0.4 eV below a gap of about 6.2 eV, with 1 hole between them for every 12 atoms. It is a half-metal, with its gap in the majority spin. The polarisation's average reaches an edge of that gap, so the polarisation isn't a half-metal's 100% in the other spin, and the crystal may only be near one. The crystal's carriers and moments are those of holes in its anions' p bands. A functional without exact exchange spreads such holes too far, and so can a hybrid on the same symmetric structure. A real crystal would probably trap them, on single anions or in bonds between two, and not be a magnetic metal."]}}